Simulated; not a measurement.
{"formula": "Ba14SrPt", "space_group": "Amm2", "property": "Bader charges", "method": {"name": "r²SCAN, with Bader's analysis of the density", "program": "our DFT code", "known_error": "In our tests on over 100 crystals, our DFT code's and VASP's mean charges of an element differed by 0.01 e in the median, and by about 0.3 e at most, in perchlorates, where our DFT code's match a calculation with all the electrons."}, "notes": ["Sites are numbered by element in the order of the structure's list, and are given only where an element's atoms differ by 0.05 e or more.", "A range is over the atoms of one site, which the magnetic order or its distortion makes unlike.", "A Bader charge is not an oxidation state: in a salt it's usually smaller, and in an alloy it also counts how the atoms share the space.", "Our own script averages the atoms' charges, and gives any maximum of the density on a bond between two like atoms of a non-metal or metalloid to those atoms.", "Electrons between the atoms, as in an electride, count as an atom's unless the density has a maximum there.", "The values leave out spin–orbit coupling.", "The remaining notes are on the crystal's structure and ground state.", "r²SCAN can give a metal moments that are too large, or that the real one lacks, and can choose the wrong order."], "caution": "The crystal's structure or ground state is in some doubt; see the notes after the results.", "structure": {"cell": {"a": 12.116, "b": 11.086, "c": 14.506}, "sites": [["Ba", "2a", 0, 0, 0], ["Ba", "2a", 0, 0, 0.4688], ["Ba", "4c", 0.2334, 0, 0.2352], ["Ba", "4c", 0.2846, 0, 0.8031], ["Ba", "4d", 0, 0.2133, 0.7324], ["Ba", "4e", 0.5, 0.236, 0.274], ["Ba", "8f", 0.3165, 0.1793, 0.5343], ["Sr", "2b", 0.5, 0, 0.032], ["Pt", "2b", 0.5, 0, 0.6642]], "relaxed_in": "r²SCAN", "starting_structure": "a calculated one from the Alexandria database"}, "values": {"mean_charges_e": {"Ba": 0.18, "Sr": -0.4, "Pt": -2.07}, "charges_of_unlike_sites_e": {"Ba1": 0.08, "Ba2": 0.09, "Ba3": 0.06, "Ba4": 0.35, "Ba5": 0.03, "Ba6": {"from": -0.07, "to": 0.0}, "Ba7": {"from": 0.32, "to": 0.43}}, "mean_basin_volumes_Å3": {"Ba": 61.5, "Sr": 64.7, "Pt": 48.5}}, "ground_state": {"method": "r²SCAN", "program": "our DFT code", "energy_above_hull_meV_per_atom": 73, "magnetic_order": "ferrimagnetic", "kind_of_order_is_decided_in_this_method": false}, "notes_on_the_results": {"notes": ["The remaining notes are on the crystal's structure and ground state.", "Started from a learned potential's guess instead, DFT relaxes the crystal into another form, with space group Cm and 63.97 Å³ per atom, which is 26 meV per atom lower, and which the energy above the hull doesn't count.", "Relaxing the crystal in its magnetic order failed or led to another order, so its structure is not its own minimum."]}, "run_times": {"this_property": ["Our DFT code, r²SCAN single point with Bader charges, with its SCF unconverged (32 atoms, 54 k-points, spin-polarised): 32 min on 16 vCPUs (AMD EPYC).", "Our DFT code, r²SCAN single point with Bader charges (32 atoms, 54 k-points, spin-polarised): 1.8 h on 32 vCPUs (Intel Xeon).", "Together these used 67 vCPU-hours."]}}